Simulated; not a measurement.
{"subject": "A step of wet etching: the Si–C bond of Si(CH₂SiH₃)(OH)₂–CH₂SiH₃, attacked in water by F⁻, with 3 further water molecules", "context": "The cluster is a free molecule that stands for one site of SiC or SiCO, with no lattice to hold it. The etchant is met in ammonium fluoride and buffered HF. Clusters and etchants are crossed systematically, so this needn't be a workable etch, and one step's rate isn't a film's etch rate.", "cluster_smiles": "O[Si:1](O)(C[SiH3])[CH2:2][SiH3]", "etchant_smiles": "[F-:3]", "numbered_atoms": "1 is the centre, 2 leaves it, and 3 or an atom like it attacks. Protons on N, O, S and halogens are free to move, so the names are of the starting forms.", "total_charge": -1, "method": {"search": "A learned potential (OrbMol-v2), with a correction for the solvent that we fitted to DFT, searched at random for the complexes, intermediates and saddles, with protons passing directly or by way of the other molecules. It kept only paths on which the named etchant breaks the named bond, though a water may bind the centre too, and which leave the cluster's other bonds whole. So an attack by another of the molecules, on another bond or on a capping group may be faster. Most of that search ran on a quicker network that we taught to copy the potential, which then refined the lowest. All structures are closed shells, so no path by way of radicals, or of the solid's own electrons and holes, was searched.", "structures_and_vibrations": "B3LYP-D4 in PySCF, in a C-PCM continuum of water with SMD's radii (but at least 2 Å for metals), then converged the lowest candidates, followed each saddle downhill to both its ends by relaxations in short steps, and gave the vibrations, by differences of its forces. Its basis is def2-SVP on H to F, and def2-TZVP on heavier atoms without the main groups' f functions, with diffuse functions on N, chalcogens and halogens. Every structure, vibration and energy here is from DFT or beyond. ", "energies": "Final energies are single points by PySCF, in the def2-TZVPD basis with density fitting, in SMD's continuum of water at 25 °C, with SMD18's radii for Br and I and at least 2 Å for each metal. Elements past Kr have def2's scalar-relativistic core potentials, and there is no other relativity, no spin–orbit coupling and no counterpoise correction. The second continuum is C-PCM, with 1.2 times the van der Waals radii (1.32 Å for H, and at least 2.4 Å for metals) and no surface tensions. The values in a vacuum are on the same structures. There most ions with two or more negative charges don't bind their last electrons, which only the basis holds in. CCSD(T) is a composite estimate of its basis limit in a vacuum, with ωB97M-V's solvation energy added: Hartree–Fock in quadruple zeta, MP2's correlation extrapolated from triple and quadruple zeta (both by PySCF), and Psi4's DLPNO-CCSD(T) less its local MP2 in triple zeta, with its normal cut-offs, but for a tight one on pairs and looser ones on triples. The bases are jun-cc-pV(n+d)Z for H, B to F and Al to Cl, cc-pwCVnZ for the d block, and aug-cc-pwCVnZ less its highest diffuse shell for the heavier p block, with core potentials from Cu on. The d block's outer cores and the heavier p block's d shells are correlated, and other cores are frozen. On 14 small reactions of ours, the local approximation was 0.014 eV (0.6% of their mean size) from canonical CCSD(T) on average, and at most 0.04 eV (3%), and bound every complex a little too weakly. ωB97M-V was repeated in def2-QZVPPD, as a check of the basis. Psi4 repeated ωB97M-V as a second code, with PCMSolver's IEF-PCM on the same spheres, in the median of five tilings. It began from PySCF's orbitals in a small basis, and took from PySCF SMD's surface tensions and any core potentials' integrals.", "charges_and_bond_orders": "Charges, Wiberg's bond orders (both in intrinsic atomic orbitals) and frontier levels are ωB97M-V's in SMD. Atoms are numbered by their lines in that point's own structure, and angles are in degrees.", "free_energies": "A free energy adds to each method's energy the zero-point and thermal terms of a rigid rotor and harmonic oscillator, with Grimme's free-rotor entropy for soft modes, at 1 mol/L. Each state is the lowest arrangement that was found for it, with no symmetry number or entropy of conformers, so values are for one bond. Changes of conformer and of hydrogen bonds, the moves of protons away from an intermediate's centre or within the reactants' and products' complexes, and a metal's uptake of water are all taken to be fast.", "barriers_and_rates": "The barrier is the largest rise in free energy along the path, from the separate reactants, their complex, or any intermediate that is reached before that rise's top. B3LYP-D4, with estimated thermal terms, judges which minima off the path are so reached. But where such a minimum seemed deep enough to raise the barrier, and its way in lay within about 30 kJ/mol of that top, ωB97M-V at 25 °C settles it for all methods. Every method's barrier is along the path that is lowest by ωB97M-V, which needn't be its own lowest. Rates are Eyring's, with no tunnelling or recrossing. The continuum is that of pure water at 25 °C at every temperature, which is a rough stand-in for a hot or concentrated bath, and its own entropy is counted in the energy. Bringing molecules together costs a gas's entropy here, so a barrier from the separate reactants probably grows too fast with temperature, by roughly 15 kJ/mol in 100 K, and these rates give no reliable activation energy."}, "known_errors": "These calculations missed their check against measurements, in every method. On 31 measured rates of molecules in water, ωB97M-V's barriers are 13 kJ/mol (17%) off on average, which is over a hundredfold in rate. It orders 49 of 53 clearly different pairs of molecules' rates rightly, but its differences are about as far off as the measured ones are large. Against 19 etch rates of Si, Ge and their compounds, each taken as one site's barrier, it's 27 kJ/mol (30%) off, and orders only 16 of 21 clear pairs rightly, so it doesn't predict selectivities. Its 22 activation energies are 30 kJ/mol (51%) too low on average. No molecule tested an oxidation, fluoride's attack on Si, or any bond of Si or Ge but Si–O, and nothing tested HfO₂, ZrO₂, a low-k film or any III–V compound but AlN. In our own tests, three new searches in place of the one, with an earlier and less thorough way of following them up, moved 102 barriers by 4 kJ/mol (6%) on average, 13 of them by over 10, and by at most 26. Converging and vibrating the structures again in a triple-zeta basis on every atom moved 21 smaller cases' barriers by 1.2 kJ/mol (1.4%) on average, and by at most 4. The forces leave out the grid's response. Adding it, on a finer grid, moved 34 structures' free energies by 0.3 kJ/mol on average (0.4% of a typical barrier), and by at most 3.", "separate_reactants": {"about": "The zero of every level is the cluster alone at 1 mol/L, and the etchant together with its waters at 1 mol/L, each in the continuum.", "cluster": {"centre": "Si2", "centre's_charge": 1.73, "centre's_neighbours": [{"atoms": "Si2–C6", "group": "CH₂(Si), which leaves", "length_ang": 1.855, "bond_order": 0.8, "charge": -1.12}, {"atoms": "Si2–O1", "group": "OH", "length_ang": 1.662, "bond_order": 0.74, "charge": -0.91, "hydrogen_bonds_accepted": 0, "angle_from_the_leaving_atom": 105}, {"atoms": "Si2–O3", "group": "OH", "length_ang": 1.662, "bond_order": 0.75, "charge": -0.91, "hydrogen_bonds_accepted": 0, "angle_from_the_leaving_atom": 111}, {"atoms": "Si2–C4", "group": "CH₂(Si)", "length_ang": 1.855, "bond_order": 0.79, "charge": -1.13, "angle_from_the_leaving_atom": 114}], "highest_filled_eV": -10.302, "lowest_empty_eV": 0.844}, "etchant_with_its_waters": {"molecules": "F⁻ + 3 H₂O", "highest_filled_eV": -11.043, "imaginary_modes_counted_as_real_per_cm": ["44i"]}}, "mechanism": "associative: the centre takes a new group, and the bond breaks afterwards", "lowest_path_found": [{"point": "the reactants' complex", "molecules": "Si₃C₂H₁₂O₂ + F⁻ + 3 H₂O", "free_energy_at_25_C_kJ_per_mol": {"ωB97M-V": 19.8, "PBE0-D3(BJ)": 16.1, "r²SCAN-D4": 10.7, "LC-ωPBE-D3(BJ)": 24.6, "ωB97M-V in C-PCM": 13.8}, "energy_without_thermal_terms_by_ωB97M-V_kJ_per_mol": -54.2, "centre": "Si2", "centre's_charge": 1.71, "centre's_neighbours": [{"atoms": "Si2–C6", "group": "CH₂(Si), which leaves", "length_ang": 1.87, "bond_order": 0.76, "charge": -1.12}, {"atoms": "Si2–O1", "group": "OH", "length_ang": 1.656, "bond_order": 0.77, "charge": -0.94, "hydrogen_bonds_accepted": 0, "angle_from_the_leaving_atom": 110}, {"atoms": "Si2–O3", "group": "OH", "length_ang": 1.649, "bond_order": 0.77, "charge": -0.95, "hydrogen_bonds_accepted": 0, "angle_from_the_leaving_atom": 110}, {"atoms": "Si2–C4", "group": "CH₂(Si)", "length_ang": 1.859, "bond_order": 0.79, "charge": -1.11, "angle_from_the_leaving_atom": 112}]}, {"point": "saddle 1", "what": "Between the two ends of its descents, Si2–F8 forms.", "unstable_mode_per_cm": "114i", "that_mode_mostly_changes": ["Si2–F8"], "free_energy_at_25_C_kJ_per_mol": {"ωB97M-V": 49.5, "PBE0-D3(BJ)": 57.4, "r²SCAN-D4": 51.2, "LC-ωPBE-D3(BJ)": 57.6, "ωB97M-V in C-PCM": 54.6}, "energy_without_thermal_terms_by_ωB97M-V_kJ_per_mol": -16.4, "centre": "Si2", "centre's_charge": 1.69, "centre's_neighbours": [{"atoms": "Si2–C6", "group": "CH₂(Si), which leaves", "length_ang": 1.876, "bond_order": 0.77, "charge": -1.1}, {"atoms": "Si2–O1", "group": "OH", "length_ang": 1.681, "bond_order": 0.73, "charge": -0.91, "hydrogen_bonds_accepted": 0, "angle_from_the_leaving_atom": 117}, {"atoms": "Si2–O3", "group": "OH", "length_ang": 1.732, "bond_order": 0.6, "charge": -0.9, "hydrogen_bonds_accepted": 1, "angle_from_the_leaving_atom": 100}, {"atoms": "Si2–C4", "group": "CH₂(Si)", "length_ang": 1.873, "bond_order": 0.77, "charge": -1.1, "angle_from_the_leaving_atom": 119}, {"atoms": "Si2–F8", "group": "F", "length_ang": 2.16, "bond_order": 0.22, "charge": -0.66, "hydrogen_bonds_accepted": 2, "angle_from_the_leaving_atom": 85}]}, {"point": "intermediate 1", "what": "an adduct", "molecules": "Si₃C₂H₁₂O₂F⁻ + 3 H₂O", "free_energy_at_25_C_kJ_per_mol": {"ωB97M-V": 48.8, "PBE0-D3(BJ)": 55.8, "r²SCAN-D4": 48.5, "LC-ωPBE-D3(BJ)": 58.0, "ωB97M-V in C-PCM": 47.9}, "energy_without_thermal_terms_by_ωB97M-V_kJ_per_mol": -26.6, "centre": "Si2", "centre's_charge": 1.7, "centre's_neighbours": [{"atoms": "Si2–C6", "group": "CH₂(Si), which leaves", "length_ang": 1.888, "bond_order": 0.75, "charge": -1.1}, {"atoms": "Si2–O1", "group": "OH", "length_ang": 1.707, "bond_order": 0.68, "charge": -0.87, "hydrogen_bonds_accepted": 1, "angle_from_the_leaving_atom": 120}, {"atoms": "Si2–O3", "group": "OH", "length_ang": 1.78, "bond_order": 0.55, "charge": -0.9, "hydrogen_bonds_accepted": 1, "angle_from_the_leaving_atom": 92}, {"atoms": "Si2–C4", "group": "CH₂(Si)", "length_ang": 1.89, "bond_order": 0.76, "charge": -1.09, "angle_from_the_leaving_atom": 121}, {"atoms": "Si2–F8", "group": "F", "length_ang": 1.866, "bond_order": 0.37, "charge": -0.66, "hydrogen_bonds_accepted": 1, "angle_from_the_leaving_atom": 88}]}, {"point": "saddle 2", "what": "Between the two ends of its descents, Si2–C6 breaks and H13 moves from O3 to C6.", "unstable_mode_per_cm": "276i", "that_mode_mostly_changes": ["C6–H13"], "free_energy_at_25_C_kJ_per_mol": {"ωB97M-V": 141.9, "PBE0-D3(BJ)": 143.3, "r²SCAN-D4": 134.3, "LC-ωPBE-D3(BJ)": 162.4, "ωB97M-V in C-PCM": 133.0}, "energy_without_thermal_terms_by_ωB97M-V_kJ_per_mol": 74.6, "centre": "Si2", "centre's_charge": 1.84, "centre's_neighbours": [{"atoms": "Si2–C6", "group": "CH₂(Si), which leaves", "length_ang": 2.78, "bond_order": 0.15, "charge": -1.22}, {"atoms": "Si2–O1", "group": "OH", "length_ang": 1.662, "bond_order": 0.71, "charge": -0.88, "hydrogen_bonds_accepted": 1, "angle_from_the_leaving_atom": 81}, {"atoms": "Si2–O3", "group": "OH", "length_ang": 1.655, "bond_order": 0.74, "charge": -0.9, "hydrogen_bonds_accepted": 1, "angle_from_the_leaving_atom": 73}, {"atoms": "Si2–C4", "group": "CH₂(Si)", "length_ang": 1.852, "bond_order": 0.78, "charge": -1.12, "angle_from_the_leaving_atom": 87}, {"atoms": "Si2–F8", "group": "F", "length_ang": 1.653, "bond_order": 0.57, "charge": -0.59, "hydrogen_bonds_accepted": 1, "angle_from_the_leaving_atom": 170}], "other_changing_bonds": [{"atoms": "C6–H13", "length_ang": 1.891, "bond_order": 0.13}]}, {"point": "the products' complex", "molecules": "Si₂CH₆O₂F⁻ + SiCH₆ + 3 H₂O", "free_energy_at_25_C_kJ_per_mol": {"ωB97M-V": -52.8, "PBE0-D3(BJ)": -47.2, "r²SCAN-D4": -62.3, "LC-ωPBE-D3(BJ)": -41.1, "ωB97M-V in C-PCM": -56.3}, "energy_without_thermal_terms_by_ωB97M-V_kJ_per_mol": -118.4, "centre": "Si2", "centre's_charge": 1.83, "centre's_neighbours": [{"atoms": "Si2–C6", "group": "CH₃(Si), which leaves", "length_ang": 3.994, "bond_order": 0, "charge": -0.88}, {"atoms": "Si2–O1", "group": "O", "length_ang": 1.585, "bond_order": 1.0, "charge": -1.08, "hydrogen_bonds_accepted": 2}, {"atoms": "Si2–O3", "group": "OH", "length_ang": 1.649, "bond_order": 0.74, "charge": -0.94, "hydrogen_bonds_accepted": 0}, {"atoms": "Si2–C4", "group": "CH₂(Si)", "length_ang": 1.861, "bond_order": 0.74, "charge": -1.14}, {"atoms": "Si2–F8", "group": "F", "length_ang": 1.652, "bond_order": 0.56, "charge": -0.61, "hydrogen_bonds_accepted": 0}]}], "barrier": {"at_25_C_kJ_per_mol": {"ωB97M-V": 141.9, "PBE0-D3(BJ)": 143.3, "r²SCAN-D4": 134.3, "LC-ωPBE-D3(BJ)": 162.4, "ωB97M-V in C-PCM": 133.0}, "range_over_the_methods_kJ_per_mol": 29.4, "that_range_as_percent_of_ωB97M-V's_barrier": 21, "by_ωB97M-V_it_runs": "from the separate reactants to saddle 2", "its_parts_by_ωB97M-V_kJ_per_mol": {"energy_in_a_vacuum": -43.1, "the_continuum": 117.7, "zero_point_energy": 7.4, "thermal_enthalpy": -3.5, "minus_T_times_entropy": 63.5}, "the_same_rise_by_the_structures'_B3LYP-D4_kJ_per_mol": 165.0, "the_same_rise_in_repeats_kJ_per_mol": {"ωB97M-V/def2-QZVPPD": 140.9, "ωB97M-V by Psi4": 142.1}}, "rates": [{"celsius": 25, "barrier_by_ωB97M-V_kJ_per_mol": 141.9, "log10_of_the_rate_per_second_with_1_mol_per_L_of_etchant": {"ωB97M-V": -12.1, "PBE0-D3(BJ)": -12.3, "r²SCAN-D4": -10.7, "LC-ωPBE-D3(BJ)": -15.7, "ωB97M-V in C-PCM": -10.5}, "log10_of_the_dilute_rate_constant_from_the_separate_reactants_by_ωB97M-V_L_per_mol_s": -12.1}, {"celsius": 80, "barrier_by_ωB97M-V_kJ_per_mol": 153.3, "log10_of_the_rate_per_second_with_1_mol_per_L_of_etchant": {"ωB97M-V": -9.8, "PBE0-D3(BJ)": -10.0, "r²SCAN-D4": -8.7, "LC-ωPBE-D3(BJ)": -12.8, "ωB97M-V in C-PCM": -8.5}}], "net_reaction": {"about": "That bond's reaction with the neutral reagent, between separate molecules in the continuum with no explicit water, each at 1 mol/L but for water, which is pure. Against eight measured equilibria, ωB97M-V's net reactions are 28 kJ/mol (109%) too favourable for the four in which HF replaces a borate's OH, and 6 (47%) off on average for the rest. Against the NBS tables (Wagman et al., J. Phys. Chem. Ref. Data 11, Suppl. 2, 1982), ωB97M-V in SMD hydrates a lone HF 14 kJ/mol (43%) too weakly, and a water 4 kJ/mol (16%) too strongly, which by itself makes the side with HF too high.", "smiles": "F + O[Si](O)(C[SiH3])C[SiH3] >> C[SiH3] + O[Si](O)(F)C[SiH3]", "free_energy_at_25_C_kJ_per_mol": {"ωB97M-V": -137.1, "PBE0-D3(BJ)": -128.5, "r²SCAN-D4": -142.6, "LC-ωPBE-D3(BJ)": -128.8, "CCSD(T)": -136.2, "ωB97M-V in C-PCM": -141.2}, "energy_without_thermal_terms_by_ωB97M-V_kJ_per_mol": -128.8}, "other_saddles_or_held_points": {"about": "These are the structures' own B3LYP-D4 energies, with no thermal terms, above the reactants' complex. None is on the paths above.", "list": [{"between": ["the reactants' complex", "an adduct"], "is_a_saddle": true, "energy_kJ_per_mol": 128.4, "changing_bonds_ang": ["Si–O 2.50", "O–H 1.88"]}, {"between": ["the reactants' complex", "the products' complex"], "is_a_saddle": true, "energy_kJ_per_mol": 177.1, "changing_bonds_ang": ["O–H 1.04", "Si–C 2.73", "C–H 1.79"]}]}, "starts_in_the_search": 8076, "series": ["Si(OH)–CH₂SiH₃, with OH or CH₂SiH₃ on the centre, in which what changes is the number of CH₂SiH₃ groups on the centre", "Si(CH₂SiH₃)(OH)₂–CH₂SiH₃ with each etchant"], "structures_ang": {"the separate cluster": ["O 1.042 0.688 -1.441", "Si 0.174 0.685 -0.023", "O -0.457 2.194 0.269", "C -1.299 -0.437 -0.143", "Si -2.677 0.090 -1.296", "C 1.397 0.197 1.283", "Si 2.292 -1.432 1.056", "H 0.579 0.899 -2.266", "H 0.158 2.925 0.436", "H -0.941 -1.431 -0.462", "H -1.728 -0.563 0.868", "H -3.661 -1.008 -1.486", "H -3.403 1.269 -0.760", "H -2.137 0.452 -2.635", "H 2.158 0.995 1.364", "H 0.865 0.164 2.250", "H 3.185 -1.392 -0.131", "H 1.329 -2.549 0.870", "H 3.127 -1.745 2.246"], "the reactants' complex": ["O -1.363 1.240 -0.027", "Si -0.319 0.240 -0.834", "O -0.254 -1.255 -0.143", "C -1.017 0.016 -2.543", "Si -2.662 -0.859 -2.685", "C 1.383 1.011 -0.874", "Si 2.790 -0.110 -1.376", "F 0.722 -1.563 2.196", "O 1.863 0.672 2.827", "O -0.729 1.685 2.579", "O -1.471 -0.873 3.408", "H -1.132 1.460 0.915", "H 0.156 -1.369 0.768", "H -1.115 1.013 -3.009", "H -0.282 -0.544 -3.149", "H -2.571 -2.263 -2.204", "H -3.715 -0.172 -1.891", "H -3.126 -0.901 -4.098", "H 1.612 1.416 0.127", "H 1.353 1.875 -1.563", "H 3.040 -1.149 -0.342", "H 4.056 0.651 -1.560", "H 2.498 -0.806 -2.658", "H 1.494 -0.217 2.557", "H 2.533 0.885 2.162", "H 0.237 1.503 2.637", "H -1.124 0.854 2.935", "H -0.649 -1.210 2.952", "H -2.210 -1.230 2.894"], "saddle 1": ["O 0.789 -2.058 -0.698", "Si -0.248 -0.851 -0.155", "O -1.434 -1.103 -1.392", "C 0.093 0.936 -0.599", "Si 1.330 1.185 -1.973", "C -1.285 -1.242 1.358", "Si -2.407 0.142 1.914", "F 1.372 -0.582 1.247", "O -2.338 0.519 -3.364", "O 3.947 -0.696 0.733", "O 1.314 1.275 3.089", "H 1.571 -2.137 -0.132", "H -1.756 -2.011 -1.483", "H -0.854 1.395 -0.933", "H 0.446 1.498 0.278", "H 2.684 0.700 -1.596", "H 0.927 0.467 -3.212", "H 1.462 2.626 -2.324", "H -0.657 -1.536 2.213", "H -1.938 -2.098 1.108", "H -3.296 0.602 0.814", "H -1.631 1.323 2.381", "H -3.280 -0.284 3.043", "H -1.984 -0.068 -2.648", "H -1.577 0.680 -3.941", "H 2.973 -0.634 0.911", "H 4.062 -0.247 -0.117", "H 1.304 0.576 2.384", "H 0.410 1.622 3.096"], "intermediate 1": ["O 1.380 1.469 0.554", "Si -0.073 0.625 0.252", "O 0.004 1.059 -1.472", "C -1.704 1.522 0.578", "Si -3.218 0.483 0.258", "C -0.040 -1.221 -0.140", "Si 1.612 -2.057 0.072", "F -0.009 0.171 2.060", "O 3.456 1.596 -1.273", "O 1.856 0.262 -3.221", "O -1.372 -1.721 3.332", "H 1.644 1.418 1.484", "H -0.013 2.015 -1.625", "H -1.759 1.875 1.620", "H -1.781 2.404 -0.082", "H -3.236 -0.048 -1.132", "H -4.475 1.260 0.445", "H -3.289 -0.685 1.179", "H -0.374 -1.404 -1.174", "H -0.739 -1.747 0.531", "H 1.510 -3.525 -0.169", "H 2.625 -1.536 -0.884", "H 2.162 -1.881 1.442", "H 2.743 1.570 -0.592", "H 3.048 1.130 -2.033", "H 1.994 -0.692 -3.122", "H 1.131 0.489 -2.571", "H -2.204 -1.809 2.844", "H -0.878 -1.023 2.839"], "saddle 2": ["O 0.784 -1.328 -0.082", "Si -0.558 -0.348 -0.047", "O -0.533 0.904 1.035", "C -1.458 -0.116 -1.649", "Si -0.957 -1.255 -3.050", "C 1.290 1.507 -0.982", "Si 0.842 3.197 -1.479", "F -1.547 -1.399 0.760", "O -0.051 0.565 3.712", "O 1.437 -2.928 2.171", "O -0.911 -2.062 3.508", "H 1.572 -0.875 -0.420", "H 0.148 1.464 0.525", "H -1.334 0.921 -1.997", "H -2.535 -0.270 -1.458", "H -1.127 -2.681 -2.666", "H -1.797 -1.003 -4.251", "H 0.462 -1.046 -3.431", "H 2.268 1.472 -0.465", "H 1.352 0.859 -1.875", "H 1.710 3.961 -2.450", "H 0.749 4.122 -0.302", "H -0.509 3.236 -2.128", "H 0.907 0.608 3.846", "H -0.180 0.734 2.745", "H 1.267 -2.405 1.360", "H 0.665 -2.710 2.738", "H -1.352 -1.981 2.645", "H -0.602 -1.142 3.689"], "the products' complex": ["O -1.154 -1.193 -1.321", "Si -1.656 0.075 -0.513", "O -0.756 1.441 -0.724", "C -1.883 -0.180 1.317", "Si -2.487 1.267 2.334", "C 2.169 -0.581 0.431", "Si 2.207 1.049 1.343", "F -3.158 0.504 -1.051", "O 1.165 1.445 -2.661", "O -0.288 -3.319 0.002", "O 0.800 -1.205 -3.029", "H 2.185 -1.422 1.144", "H -0.081 1.465 -1.447", "H -2.590 -1.016 1.463", "H -0.916 -0.509 1.734", "H -2.595 0.903 3.773", "H -1.569 2.432 2.237", "H -3.833 1.714 1.886", "H 1.261 -0.667 -0.182", "H 3.044 -0.674 -0.232", "H 2.220 2.202 0.406", "H 3.432 1.145 2.184", "H 1.035 1.196 2.244", "H 0.899 1.905 -3.471", "H 1.112 0.477 -2.883", "H 0.505 -3.016 0.468", "H -0.619 -2.504 -0.480", "H 0.039 -1.222 -2.357", "H 1.514 -1.713 -2.615"]}, "run_times": ["search by a learned potential (OrbMol-v2) plus a model of solvation (29 atoms): 1,050 s on 32 vCPUs (AMD EPYC).", "convergence of saddles, with the descents to their ends, by B3LYP-D4 in C-PCM water, in PySCF, 4 runs (29 atoms): 623 to 1,390 s each on 8 vCPUs (AMD EPYC).", "relaxation of the lowest candidates by B3LYP-D4 in C-PCM water, in PySCF, 4 runs (19 to 29 atoms): 153 to 504 s each on 8 vCPUs (AMD EPYC, Intel Xeon).", "vibrations by B3LYP-D4 in C-PCM water, in PySCF, 5 runs (29 atoms): 437 to 602 s each on 32 vCPUs (AMD EPYC).", "def2-TZVPD single points in PySCF, in four functionals in SMD water, and in ωB97M-V also in C-PCM and a vacuum, 12 runs (2 to 29 atoms): 11 to 1,664 s each on 4 vCPUs (AMD EPYC, Intel Xeon).", "search by a learned potential (OrbMol-v2) plus a model of solvation, 3 runs (10 to 19 atoms): 39 to 239 s each on 16 vCPUs (AMD EPYC, Intel Xeon).", "vibrations by B3LYP-D4 in C-PCM water, in PySCF (19 atoms): 228 s on 16 vCPUs (AMD EPYC).", "relaxation of the lowest candidates by B3LYP-D4 in C-PCM water, in PySCF, 4 runs (2 to 13 atoms): 12 to 165 s each on 4 vCPUs (AMD EPYC, Intel Xeon).", "vibrations by B3LYP-D4 in C-PCM water, in PySCF, 4 runs (2 to 13 atoms): 7 to 311 s each on 4 vCPUs (AMD EPYC, Intel Xeon).", "search by a learned potential (OrbMol-v2) plus a model of solvation, 2 runs (2 to 8 atoms): 11 to 21 s each on 4 vCPUs (AMD EPYC, Intel Xeon).", "ωB97M-V/def2-QZVPPD single point in SMD water, in PySCF, 5 runs (29 atoms): 272 to 326 s each on 16 vCPUs (AMD EPYC).", "ωB97M-V/def2-QZVPPD single point in SMD water, in PySCF (19 atoms): 158 s on 8 vCPUs (AMD EPYC).", "ωB97M-V/def2-QZVPPD single point in SMD water, in PySCF (10 atoms): 50 s on 4 vCPUs (AMD EPYC)."]}